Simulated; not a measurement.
{"formula": "HfZrO4", "space_group": "I4_1/a", "property": "refractive index and optical absorption", "method": {"name": "r²SCAN by independent particles, moved to HSE06's gap, without excitons, local fields, phonons or spin–orbit coupling", "program": "dft", "known_error": "In our tests on 54 crystals with direct gaps over 1.2 eV, it missed the refractive index measured below the gap by 3% on average, while Abbe numbers were about a quarter too high, and absorption near the edge was often only half the measured."}, "notes": ["The remaining notes are on the crystal's structure and ground state.", "The gap in r²SCAN is typically 20 to 30% too narrow, by our tests."], "structure": {"origin_choice": 2, "cell": {"a": 5.076, "c": 10.43}, "sites": [["Hf", "4a", 0, 0.25, 0.125], ["Zr", "4b", 0, 0.25, 0.625], ["O", "16f", 0.2486, -0.0012, 0.7768]], "relaxed_in": "r²SCAN", "starting_structure": "a calculated one from the Materials Project"}, "values": {"refractive_index_at_long_wavelengths": 2.13, "electronic_permittivity": 4.53, "refractive_index_at_589_nm": 2.17, "refractive_index_at_589_nm_by_polarisation": {"across c": 2.2, "along c": 2.1}, "birefringence_at_long_wavelengths": 0.095, "birefringence_at_589_nm": 0.102, "abbe_number": 45, "onset_of_direct_absorption_at_1_per_μm_eV": 6.06, "onset_above_band_gap_eV": 0.08, "onset_of_direct_absorption_at_10_per_μm_eV": 6.27, "direct_absorption_at_589_nm_per_μm": 0, "efficiency_of_an_ideal_solar_cell_0.5_μm_thick_by_direct_absorption_percent": 0.0}, "ground_state": {"method": "r²SCAN", "program": "dft", "energy_above_hull_meV_per_atom": 38, "magnetic_order": "none"}, "notes_on_the_results": {"notes": ["Every transition is moved up by 1.12 eV, which makes the least direct gap 6.03 eV, as in HSE06. The band gap in HSE06 is 5.98 eV, and without phonons nothing is absorbed between the two.", "The transition across r²SCAN's least direct gap, at Γ, is weak: its Kane energy 2|p|²/m is 0.01 eV, as a mean over polarisations (0.00 across c and 0.04 along c). That is summed over the 2 transitions within about 0.03 eV of the lowest. The first transition at that point whose mean Kane energy is 1 eV or more lies 0.04 eV higher.", "Some polarisation reaches 1 per μm at 6.06 eV, and at 6.33 eV all of them do, a spread of 0.27 eV. By axis, it is first reached at 6.06 eV across c and 6.33 eV along c.", "Up to 13 eV, the mean ε₂, smoothed, has peaks of 6.1 at 7.8 eV and 9.1 at 9.6 eV.", "The onsets share the error of HSE06's gap. In our tests on crystals other than halides to which it gave 4 to 6 eV, HSE06 missed 14 measured band gaps by 0.4 eV on average, nearly always too narrow, and 28 edges of absorption by as much, either way."]}, "run_times": {"this_property": ["HSE06 single point with band energies (12 atoms, 4×4×4 k-mesh, bands at 1 k-point): 11 s on 16 vCPUs (AMD EPYC).", "r²SCAN single point with independent-particle optics, 2 runs (12 atoms, 128 k-points): 13 s (1 k-point for the optics, 42 empty bands) and 3.0 min (52 empty bands) on 4 vCPUs (Intel Xeon).", "Together these used 16 vCPU-minutes."]}}